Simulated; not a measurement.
{"formula": "Zr2AuGa2", "space_group": "C2/m", "property": "plasma frequency and Fermi velocity", "method": {"name": "r²SCAN", "program": "The DFT code and BoltzTraP2 26.3.1", "known_error": "In our tests on 28 metals, its plasma frequencies missed the measured ones by 13% in the median and were mostly too high, most of all in the magnets Fe and FeSn, at 1.7 and 2.6 times the measured."}, "notes": ["BoltzTraP2 interpolated the bands from 326 irreducible k-points. The sums over the Fermi surface are at 300 K, without spin–orbit coupling. The plasma frequency is Drude's, unscreened. All electrons are taken to have one mean free path λ, which isn't calculated. Correlations that make electrons heavier are left out."], "values": {"plasma_frequency_eV": 3.2, "rms_fermi_velocity_1e5_m_per_s": 4.62, "resistivity_times_mean_free_path_1e-16_ohm_m2": 22.8, "lowest_plasma_frequency_eV": 2.84, "highest_plasma_frequency_eV": 3.8, "resistivity_times_mean_free_path_along_best_axis_1e-16_ohm_m2": 16.2, "resistivity_times_mean_free_path_along_worst_axis_1e-16_ohm_m2": 30.1}, "structure": {"cell": {"a": 10.309, "b": 4.139, "c": 9.805, "beta": 116.57}, "sites": [["Zr", "4i", 0.0059, 0, 0.1846], ["Zr", "4i", 0.1819, 0, 0.5977], ["Au", "4i", 0.2843, 0, 0.16], ["Ga", "4i", 0.3664, 0, 0.9377], ["Ga", "4i", 0.4634, 0, 0.6093]], "relaxed_in": "r²SCAN", "starting_structure": "a calculated one from the Alexandria database"}, "ground_state": {"method": "r²SCAN", "program": "dft", "energy_above_hull_meV_per_atom": 24, "magnetic_order": "none"}, "notes_on_the_results": {"notes": ["The plasma frequency is 3.80 eV at 15° from c, 2.87 at 15° from the normal to the bc plane and 2.84 along b, with a root mean square of 3.20. On their own k-mesh, these sums have 0.34 states per eV and atom at the Fermi level.", "The resistivity times λ is 16.2 × 10⁻¹⁶ Ω m² at 13° from c, 27.3 at 13° from the normal to the bc plane and 30.1 along b, with a harmonic mean of 22.8.", "The remaining notes are on the crystal's structure and ground state.", "Another structure of this formula, one from Alexandria in space group P4/mbm, lies 19 meV per atom below the crystal."]}, "run_times": {"this_property": ["r²SCAN single point with band energies, 3 runs (10 atoms, 288 k-points): from 15 s (bands at 134 k-points) to 20 s (bands at 320 k-points) on 16 vCPUs (AMD EPYC), summing to 54 s.", "BoltzTraP2, band interpolation and Boltzmann transport, 2 runs (10 atoms, 7 bands): 3 s (134 irreducible k-points) and 4 s (326 irreducible k-points) on 4 vCPUs (AMD EPYC).", "Together these used 15 vCPU-minutes."]}}